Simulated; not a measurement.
{"material": "β-Al₀.₅In₀.₂₅Ga₁.₂₅O₃/β-Al₀.₂₅Ga₁.₇₅O₃ on β-Ga₂O₃(001)", "family": "junctions of β-Ga₂O₃'s alloys", "design": {"substrate": "beta-Ga2O3", "face": "001", "first": "beta-Al0.5In0.25Ga1.25O3", "second": "beta-Al0.25Ga1.75O3"}, "junction": "β-Al₀.₅In₀.₂₅Ga₁.₂₅O₃/β-Al₀.₂₅Ga₁.₇₅O₃ on β-Ga₂O₃(001)", "structure": "β-gallia", "substrate": "β-Ga₂O₃", "face": "(001)", "method": {"program": "dft", "version": "0.2.0 for most permittivities and relaxations of superlattices", "settings": "PAW at 520 eV. Each layer is relaxed in r²SCAN as a strained bulk crystal. Its band edges are those of a dielectric-dependent hybrid, which is PBE0 with its share of exact exchange set once to the inverse of the layer's electronic permittivity in r²SCAN. r²SCAN adds the shifts from a finer k-mesh and from spin–orbit coupling. The potentials at the atoms of an r²SCAN superlattice line up the two layers, whose middles are held while the interfaces relax, and the barriers are the mean of its two interfaces'."}, "check_against_measurements": {"summary": "The barrier for electrons was compared with 10 measured junctions of β-(Al,Ga)₂O₃ on β-Ga₂O₃ (Bhuiyan et al., 2020, 2021 and 2023; Wakabayashi et al., 2018), each a valence offset from photoemission plus measured gaps, with up to 52% Al, which was rounded to eighths. Its mean error was 0.07 eV in a value and 0.12 eV in a change between two junctions, but nine of the ten come from one laboratory and are uncertain by 0.15 to 0.2 eV, and four are on (100), which isn't offered here since its calculated value depends by up to 0.2 eV on where the alloy's cell is cut. The barrier for holes, on which the type of alignment rests, failed its check, and the face's effect, alloys with In or more Al, other substrates and the gaps are unchecked.", "properties": {"barrier for electrons": {"bar": "met", "least_change_taken_as_resolved": "0.2 eV"}}, "failed": {"barrier for holes": "an error in a change of 0.133 eV, against a bar of 0.06 and 0.125 for predicting no change"}}, "warnings": "An alloy is one small ordered cell, the interfaces are undoped, and the atoms don't vibrate. Whether a layer could be grown, or would relax its strain, separate or take another structure, is untested.", "definitions": "The barrier for electrons is the second layer's conduction edge less the first's, and that for holes is the first's valence edge less the second's. Of the four methods, the last is the result, and the only one that the check against measurements speaks of. The substrate only sets the lattice in the plane. Strain is positive under tension, against a lattice that in an alloy is interpolated linearly between calculated ones.", "barriers_from_the_first_layer_into_the_second_eV": {"r²SCAN": {"electrons": -0.015, "holes": 0.11}, "HSE06": {"electrons": 0.017, "holes": 0.115}, "dielectric-dependent hybrid": {"electrons": -0.003, "holes": 0.076}, "that hybrid with spin–orbit coupling": {"electrons": -0.003, "holes": 0.076}}, "calculated_alignment": "between straddling and staggered, as one barrier is under 0.1 eV", "layers": [{"material": "β-Al₀.₅In₀.₂₅Ga₁.₂₅O₃", "is_an_ordered_model_of_an_alloy": true, "strains_along_the_cell_vectors_in_the_plane_percent": [-0.57, -0.49], "principal_strains_in_the_plane_percent": [-0.57, -0.49], "strain_along_the_growth_percent": 0.54, "mean_bonds_A": {"In–O": 2.132, "Al–O": 1.954, "Ga–O": 1.995, "Ga–O in tetrahedra": 1.845}, "electronic_permittivity_r2scan": 3.6, "share_of_exact_exchange": 0.278, "orbitals_of_the_edges_r2scan": {"valence": {"O 2p": 0.982, "Ga 3d": 0.009}, "conduction": {"O 2s": 0.294, "O 2p": 0.065, "In 5s": 0.137, "Al 3s": 0.076, "Ga 4s": 0.414, "Ga 4p": 0.009}}, "gap_eV": {"r²SCAN": 3.051, "HSE06": 4.152, "dielectric-dependent hybrid": 5.158, "that hybrid with spin–orbit coupling": 5.159}, "structure_before_relaxing_A": {"symbols": ["O", "O", "O", "O", "O", "O", "O", "O", "O", "O", "O", "O", "In", "Al", "Ga", "Al", "Ga", "Ga", "Ga", "Ga"], "cell": [[12.254, 0.0, 0.0], [0.0, 3.039, 0.0], [-1.350097, 0.0, 5.674144]], "positions": [[1.873399, 0.0, 0.624156], [8.000399, 1.5195, 0.624156], [5.731009, 0.0, 1.458255], [11.858009, 1.5195, 1.458255], [9.544065, 0.0, 2.479601], [3.417065, 1.5195, 2.479601], [1.359837, 0.0, 3.194543], [7.486837, 1.5195, 3.194543], [5.172894, 0.0, 4.215889], [-0.954106, 1.5195, 4.215889], [9.030503, 0.0, 5.049988], [2.903503, 1.5195, 5.049988], [7.663709, 0.0, 1.781681], [1.536709, 1.5195, 1.781681], [3.240193, 0.0, 3.892463], [9.367193, 1.5195, 3.892463], [10.87437, 0.0, 1.163199], [4.74737, 1.5195, 1.163199], [0.029533, 0.0, 4.510944], [6.156533, 1.5195, 4.510944]]}, "structure_after_relaxing_A": {"symbols": ["O", "O", "O", "O", "O", "O", "O", "O", "O", "O", "O", "O", "In", "Al", "Ga", "Al", "Ga", "Ga", "Ga", "Ga"], "cell": [[12.254, 0.0, 0.0], [0.0, 3.039, 0.0], [-1.357495, 0.0, 5.686723]], "positions": [[1.833737, -0.0, 0.675448], [8.086877, 1.5195, 0.486516], [5.567085, -0.0, 1.373187], [11.932303, 1.5195, 1.487294], [9.687094, 0.0, 2.614732], [3.297608, 1.5195, 2.429981], [1.309746, -0.0, 3.155807], [7.592457, 1.5195, 3.369727], [5.117476, -0.0, 4.146553], [-0.941034, 1.5195, 4.277917], [9.189158, 0.0, 5.091398], [2.829021, 1.5195, 4.983509], [7.647793, 0.0, 1.826284], [1.483876, 1.5195, 1.797271], [3.184284, -0.0, 3.826205], [9.480741, 1.5195, 3.991919], [10.934995, -0.0, 1.208879], [4.576566, 1.5195, 1.082319], [0.049668, -0.0, 4.56058], [6.105603, 1.5195, 4.481702]]}}, {"material": "β-Al₀.₂₅Ga₁.₇₅O₃", "is_an_ordered_model_of_an_alloy": true, "strains_along_the_cell_vectors_in_the_plane_percent": [0.46, 0.53], "principal_strains_in_the_plane_percent": [0.46, 0.53], "strain_along_the_growth_percent": -0.31, "mean_bonds_A": {"Al–O": 1.949, "Ga–O": 1.999, "Ga–O in tetrahedra": 1.846}, "electronic_permittivity_r2scan": 3.67, "share_of_exact_exchange": 0.272, "orbitals_of_the_edges_r2scan": {"valence": {"O 2p": 0.985, "Ga 4p": 0.006, "Ga 3d": 0.006}, "conduction": {"O 2s": 0.313, "O 2p": 0.026, "Al 3s": 0.04, "Ga 4s": 0.609, "Ga 4p": 0.011}}, "gap_eV": {"r²SCAN": 3.146, "HSE06": 4.284, "dielectric-dependent hybrid": 5.231, "that hybrid with spin–orbit coupling": 5.231}, "structure_before_relaxing_A": {"symbols": ["O", "O", "O", "O", "O", "O", "O", "O", "O", "O", "O", "O", "Al", "Ga", "Ga", "Ga", "Ga", "Ga", "Ga", "Ga"], "cell": [[12.254, 0.0, 0.0], [0.0, 3.039, 0.0], [-1.379751, 0.0, 5.600458]], "positions": [[1.870137, 0.0, 0.61605], [7.997137, 1.5195, 0.61605], [5.723388, 0.0, 1.439318], [11.850388, 1.5195, 1.439318], [9.531107, 0.0, 2.4474], [3.404107, 1.5195, 2.4474], [1.343142, 0.0, 3.153058], [7.470142, 1.5195, 3.153058], [5.150861, 0.0, 4.16114], [-0.976139, 1.5195, 4.16114], [9.004112, 0.0, 4.984407], [2.877112, 1.5195, 4.984407], [7.654398, 0.0, 1.758544], [1.527398, 1.5195, 1.758544], [3.219851, 0.0, 3.841914], [9.346851, 1.5195, 3.841914], [10.868291, 0.0, 1.148094], [4.741291, 1.5195, 1.148094], [0.005958, 0.0, 4.452364], [6.132958, 1.5195, 4.452364]]}, "structure_after_relaxing_A": {"symbols": ["O", "O", "O", "O", "O", "O", "O", "O", "O", "O", "O", "O", "Al", "Ga", "Ga", "Ga", "Ga", "Ga", "Ga", "Ga"], "cell": [[12.254, 0.0, 0.0], [0.0, 3.039, 0.0], [-1.396486, 0.0, 5.599711]], "positions": [[1.843575, 0.0, 0.601526], [7.944416, 1.5195, 0.662049], [5.793474, 0.0, 1.457774], [11.838712, 1.5195, 1.433347], [9.459689, 0.0, 2.403429], [3.411451, 1.5195, 2.442727], [1.345476, 0.0, 3.159349], [7.452186, 1.5195, 3.119068], [5.154377, -0.0, 4.171498], [-1.017407, 1.5195, 4.142018], [8.970772, 0.0, 4.974599], [2.899218, 1.5195, 5.010889], [7.633197, -0.0, 1.765073], [1.512568, 1.5195, 1.756513], [3.24458, 0.0, 3.853358], [9.325012, 1.5195, 3.817096], [10.842099, -0.0, 1.146138], [4.790543, 1.5195, 1.178612], [-0.018542, 0.0, 4.432052], [6.149741, 1.5195, 4.47]]}}], "superlattice": {"thicknesses_A": {"β-Al₀.₂₅Ga₁.₇₅O₃": 14.0, "β-Al₀.₅In₀.₂₅Ga₁.₂₅O₃": 14.2}, "atoms_held": [1, 4, 7, 10, 13, 16, 19, 21, 23, 25, 26, 28, 31, 34, 37, 39, 41, 44, 46, 48, 51, 53, 54, 56, 58, 60, 63, 66, 69, 72, 75, 78, 80, 82, 85, 88, 91, 93, 95, 98], "structure_before_relaxing_A": {"symbols": ["O", "O", "O", "O", "O", "O", "O", "O", "O", "O", "O", "O", "O", "O", "O", "O", "O", "O", "O", "O", "O", "O", "O", "O", "O", "O", "O", "O", "O", "O", "Al", "Al", "Al", "Ga", "Ga", "Ga", "Ga", "Ga", "Ga", "Ga", "Ga", "Ga", "Ga", "Ga", "Ga", "Ga", "Ga", "Ga", "Ga", "Ga", "O", "O", "O", "O", "O", "O", "O", "O", "O", "O", "O", "O", "O", "O", "O", "O", "O", "O", "O", "O", "O", "O", "O", "O", "O", "O", "O", "O", "O", "O", "In", "In", "Al", "Al", "Ga", "Ga", "Ga", "Al", "Al", "Al", "Ga", "Ga", "Ga", "Ga", "Ga", "Ga", "Ga", "Ga", "Ga", "Ga"], "cell": [[12.254, 0.0, 0.0], [0.0, 3.039, 0.0], [5.369048, 0.0, 28.216085]], "positions": [[1.843575, 0.0, 0.601526], [12.701089, 0.0, 6.201237], [11.304603, 0.0, 11.800948], [7.944416, 1.5195, 0.662049], [6.54793, 1.5195, 6.26176], [5.151444, 1.5195, 11.861471], [5.793474, 0.0, 1.457774], [4.396988, 0.0, 7.057485], [3.000502, 0.0, 12.657196], [11.838712, 1.5195, 1.433347], [10.442226, 1.5195, 7.033058], [9.04574, 1.5195, 12.632769], [9.459689, 0.0, 2.403429], [8.063203, 0.0, 8.00314], [6.666717, 0.0, 13.602851], [3.411451, 1.5195, 2.442727], [2.014965, 1.5195, 8.042438], [12.872479, 1.5195, 13.642149], [1.345476, 0.0, 3.159349], [12.20299, 0.0, 8.75906], [7.452186, 1.5195, 3.119068], [6.0557, 1.5195, 8.718779], [5.154377, 0.0, 4.171498], [3.757891, 0.0, 9.771209], [11.236593, 1.5195, 4.142018], [9.840107, 1.5195, 9.741729], [8.970772, 0.0, 4.974599], [7.574286, 0.0, 10.57431], [2.899218, 1.5195, 5.010889], [13.756732, 1.5195, 10.6106], [7.633197, 0.0, 1.765073], [6.236711, 0.0, 7.364784], [4.840225, 0.0, 12.964495], [1.512568, 1.5195, 1.756513], [12.370082, 1.5195, 7.356224], [10.973596, 1.5195, 12.955935], [3.24458, 0.0, 3.853358], [1.848094, 0.0, 9.453069], [9.325012, 1.5195, 3.817096], [7.928526, 1.5195, 9.416807], [10.842099, 0.0, 1.146138], [9.445613, 0.0, 6.745849], [8.049127, 0.0, 12.34556], [4.790543, 1.5195, 1.178612], [3.394057, 1.5195, 6.778323], [14.251571, 1.5195, 12.378034], [12.235458, 0.0, 4.432052], [10.838972, 0.0, 10.031763], [6.149741, 1.5195, 4.47], [4.753255, 1.5195, 10.069711], [9.917774, 0.0, 17.518087], [8.560279, 0.0, 23.20481], [3.916914, 1.5195, 17.329155], [14.813419, 1.5195, 23.015878], [13.651122, 0.0, 18.215826], [12.293627, 0.0, 23.902549], [7.76234, 1.5195, 18.329933], [6.404845, 1.5195, 24.016656], [5.517131, 0.0, 19.457371], [16.413636, 0.0, 25.144094], [11.381645, 1.5195, 19.27262], [10.02415, 1.5195, 24.959343], [10.751278, 0.0, 14.311723], [9.393783, 0.0, 19.998446], [8.036288, 0.0, 25.685169], [4.779989, 1.5195, 14.525643], [15.676494, 1.5195, 20.212366], [14.318999, 1.5195, 25.899089], [14.559008, 0.0, 15.302469], [13.201513, 0.0, 20.989192], [11.844018, 0.0, 26.675915], [8.500498, 1.5195, 15.433833], [7.143003, 1.5195, 21.120556], [5.785508, 1.5195, 26.807279], [6.37669, 0.0, 16.247314], [5.019195, 0.0, 21.934037], [15.9157, 0.0, 27.62076], [12.270553, 1.5195, 16.139425], [10.913058, 1.5195, 21.826148], [9.555563, 1.5195, 27.512871], [15.73183, 0.0, 18.668923], [14.374335, 0.0, 24.355646], [9.567913, 1.5195, 18.63991], [8.210418, 1.5195, 24.326633], [12.625816, 0.0, 14.982121], [11.268321, 0.0, 20.668844], [9.910826, 0.0, 26.355567], [6.668273, 1.5195, 15.147835], [5.310778, 1.5195, 20.834558], [16.207283, 1.5195, 26.521281], [6.765032, 0.0, 18.051518], [5.407537, 0.0, 23.738241], [12.660603, 1.5195, 17.924958], [11.303108, 1.5195, 23.611681], [9.4912, 0.0, 15.716496], [8.133705, 0.0, 21.403219], [6.77621, 0.0, 27.089942], [3.293135, 1.5195, 15.637618], [14.18964, 1.5195, 21.324341], [12.832145, 1.5195, 27.011064]]}, "structure_after_relaxing_A": {"symbols": ["O", "O", "O", "O", "O", "O", "O", "O", "O", "O", "O", "O", "O", "O", "O", "O", "O", "O", "O", "O", "O", "O", "O", "O", "O", "O", "O", "O", "O", "O", "Al", "Al", "Al", "Ga", "Ga", "Ga", "Ga", "Ga", "Ga", "Ga", "Ga", "Ga", "Ga", "Ga", "Ga", "Ga", "Ga", "Ga", "Ga", "Ga", "O", "O", "O", "O", "O", "O", "O", "O", "O", "O", "O", "O", "O", "O", "O", "O", "O", "O", "O", "O", "O", "O", "O", "O", "O", "O", "O", "O", "O", "O", "In", "In", "Al", "Al", "Ga", "Ga", "Ga", "Al", "Al", "Al", "Ga", "Ga", "Ga", "Ga", "Ga", "Ga", "Ga", "Ga", "Ga", "Ga"], "cell": [[12.254, 0.0, 0.0], [0.0, 3.039, 0.0], [5.369048, 0.0, 28.216085]], "positions": [[1.858944, 0.0, 0.587078], [12.701089, 0.0, 6.201237], [11.292435, 0.0, 11.808091], [7.918299, 1.5195, 0.665252], [6.54793, 1.5195, 6.26176], [5.192316, 1.5195, 11.88434], [5.779852, 0.0, 1.419972], [4.396988, 0.0, 7.057485], [3.045864, 0.0, 12.696162], [11.845716, 1.5195, 1.461532], [10.442226, 1.5195, 7.033058], [9.029562, 1.5195, 12.630327], [9.45618, 0.0, 2.39101], [8.063203, 0.0, 8.00314], [6.707577, 0.0, 13.698304], [3.413236, 1.5195, 2.431097], [2.014965, 1.5195, 8.042438], [12.877152, 1.5195, 13.624425], [1.349876, 0.0, 3.159223], [12.20299, 0.0, 8.75906], [7.447079, 1.5195, 3.115317], [6.0557, 1.5195, 8.718779], [5.156772, 0.0, 4.16098], [3.757891, 0.0, 9.771209], [11.234054, 1.5195, 4.149116], [9.840107, 1.5195, 9.741729], [8.970772, 0.0, 4.974599], [7.570667, 0.0, 10.584023], [2.899218, 1.5195, 5.010889], [13.778625, 1.5195, 10.622236], [7.619568, 0.0, 1.77496], [6.236711, 0.0, 7.364784], [4.907445, 0.0, 13.008326], [1.515869, 1.5195, 1.744998], [12.370082, 1.5195, 7.356224], [10.942863, 1.5195, 12.963241], [3.242324, 0.0, 3.849832], [1.848094, 0.0, 9.453069], [9.329211, 1.5195, 3.813555], [7.928526, 1.5195, 9.416807], [10.857388, 0.0, 1.139648], [9.445613, 0.0, 6.745849], [8.032105, 0.0, 12.369969], [4.768898, 1.5195, 1.144373], [3.394057, 1.5195, 6.778323], [14.284833, 1.5195, 12.386212], [12.235458, 0.0, 4.432052], [10.835733, 0.0, 10.038424], [6.149741, 1.5195, 4.47], [4.761357, 1.5195, 10.087283], [9.891322, 0.0, 17.504771], [8.560279, 0.0, 23.20481], [3.957282, 1.5195, 17.324909], [14.813419, 1.5195, 23.015878], [13.651122, 0.0, 18.215826], [12.287073, 0.0, 23.890146], [7.76234, 1.5195, 18.329933], [6.412672, 1.5195, 24.034649], [5.517131, 0.0, 19.457371], [16.396399, 0.0, 25.121149], [11.381645, 1.5195, 19.27262], [10.038729, 1.5195, 24.978801], [10.775553, 0.0, 14.361494], [9.393783, 0.0, 19.998446], [8.066125, 0.0, 25.700683], [4.759723, 1.5195, 14.373086], [15.676494, 1.5195, 20.212366], [14.302128, 1.5195, 25.915612], [14.596231, 0.0, 15.373156], [13.201513, 0.0, 20.989192], [11.900605, 0.0, 26.692527], [8.444537, 1.5195, 15.377496], [7.143003, 1.5195, 21.120556], [5.748286, 1.5195, 26.783093], [6.334359, 0.0, 16.216226], [5.019195, 0.0, 21.934037], [15.857032, 0.0, 27.566887], [12.277908, 1.5195, 16.15117], [10.913058, 1.5195, 21.826148], [9.666095, 1.5195, 27.576315], [15.73183, 0.0, 18.668923], [14.345279, 0.0, 24.359133], [9.567913, 1.5195, 18.63991], [8.232154, 1.5195, 24.332401], [12.680631, 0.0, 15.014187], [11.268321, 0.0, 20.668844], [9.957633, 0.0, 26.399879], [6.586014, 1.5195, 15.096455], [5.310778, 1.5195, 20.834558], [16.174818, 1.5195, 26.475], [6.753258, 0.0, 18.03177], [5.407537, 0.0, 23.738241], [12.668476, 1.5195, 17.928292], [11.303108, 1.5195, 23.611681], [9.446161, 0.0, 15.708587], [8.133705, 0.0, 21.403219], [6.748133, 0.0, 27.027001], [3.360239, 1.5195, 15.608106], [14.18964, 1.5195, 21.324341], [12.861139, 1.5195, 27.110506]]}}, "run_times": ["r²SCAN relaxation of a strained layer in the DFT code, 2 runs (20 atoms): 27 to 33 s each on 16 vCPUs (AMD EPYC).", "r²SCAN bands and permittivity of a strained layer in the DFT code, 2 runs (20 atoms): 83 to 156 s each on 16 vCPUs (AMD EPYC).", "r²SCAN, HSE06, dielectric-dependent hybrid and spin–orbit levels of a strained layer in the DFT code, 2 runs (20 atoms): 87 to 134 s each on 16 vCPUs (AMD EPYC, Intel Xeon).", "r²SCAN relaxation of the superlattice (100 atoms): 70 s on 16 vCPUs (AMD EPYC)."]}